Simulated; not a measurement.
{"formula": "MnPd5Al2", "space_group": "I4/mmm", "property": "orbital make-up of the electronic states", "method": {"name": "r²SCAN, with Löwdin's projections of the states", "program": "our DFT code", "known_error": "In our tests on 61 crystals, our DFT code and VASP agreed within 0.05 eV on a centre and 1 point on a share nine times in ten, but another choice of orbitals often changes a share by 10 to 60% of itself, and typically moves a centre by 0.1 eV, or by 0.3 for an early metal's d and 0.7 for a metal's p."}, "notes": ["Our DFT code projects the states on free atoms' orbitals, made orthogonal by Löwdin's method, and our own script averages over energy, so counts and shares are approximate.", "A shell's centre is the mean energy of the middle 80% of its filled states, over all its element's atoms, and its marks are the means around their 10% and 90% points. Its count includes its share of the bonds, so a formally empty shell has one too.", "Energies are from the Fermi level, and states are counted down to −12 eV, or −17 for Al 3p. A shell may have gaps between its marks, so its centre is a mean and needn't be a level. Weight in a distant band can pull a mark far out, and the centre too.", "Densities of states are of both spins, and are converged to about 5%, except beside narrow peaks and in dips. Those at the Fermi level are averaged over about 0.1 eV, so beside a steep edge they take in its tail.", "The rest of the states lies in shells that aren't named, such as most elements' outer s, or in no orbital, as between the atoms. Most metals' empty p shells aren't projected on, so their neighbours' counts and shares take in part of that weight.", "The remaining notes are on the crystal's structure and ground state.", "r²SCAN can give a metal moments that are too large, or that the real one lacks, and can choose the wrong order."], "values": {"filled_shells": {"Mn 3d": {"electrons_per_atom": 5.4, "centre_eV": -3.37, "lower_mark_eV": -4.9, "upper_mark_eV": -1.7}, "Pd 4d": {"electrons_per_atom": 9.4, "centre_eV": -3.42, "lower_mark_eV": -5.3, "upper_mark_eV": -1.5}, "Al 3p": {"electrons_per_atom": 2.2, "centre_eV": -4.42, "lower_mark_eV": -7.8, "upper_mark_eV": -0.8}}, "states_at_the_fermi_level_per_eV_per_atom": 0.33, "mean_states_per_eV_per_atom_in_ranges_from_the_fermi_level": {"−1.5 to 0 eV": 0.55, "−0.3 to 0 eV": 0.3, "0 to 0.3 eV": 0.36, "0 to 1.5 eV": 0.34}, "shares_at_the_fermi_level_percent": {"Pd 4d": 41, "Al 3p": 28, "Mn 3d": 6, "the rest": 24}, "states_at_the_fermi_level_per_eV_per_atom_of_its_element": {"Mn 3d": 0.16, "Pd 4d": 0.21, "Al 3p": 0.37}}, "structure": {"cell": {"a": 4.076, "c": 13.996}, "sites": [["Mn", "2a", 0, 0, 0], ["Pd", "2b", 0, 0, 0.5], ["Pd", "8g", 0, 0.5, 0.138], ["Al", "4e", 0, 0, 0.2517]], "relaxed_in": "r²SCAN", "starting_structure": "a calculated one from the Open Quantum Materials Database"}, "ground_state": {"method": "r²SCAN", "program": "our DFT code", "energy_above_hull_meV_per_atom": 37, "magnetic_order": "antiferromagnetic"}, "notes_on_the_results": {"notes": ["Within 1.5 eV of the Fermi level the density of states, per eV and atom and averaged over about 0.1 eV, is highest (1.20) at the lower end of that range. Within 1.5 eV of the Fermi level it is lowest (0.20) at −0.85 eV."]}, "run_times": {"this_property": ["Our DFT code, r²SCAN single point with density of states (16 atoms, 243 k-points, 1,280-point k-mesh for the density of states, spin-polarised): 32 s on 16 vCPUs (AMD EPYC)."]}}